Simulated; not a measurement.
{"formula": "Ca2OsH6", "space_group": "Fm-3m", "property": "band gap", "method": {"name": "HSE06, without phonons or spin–orbit coupling, but for the values that name the coupling", "program": "dft", "known_error": "In our tests on 13 compounds of Ru, Rh or Os without moments, to which it gave under 2.3 eV, HSE06's gap was always wider than the measured one, by 0.35 eV on average."}, "notes": ["If this gap lies between the filled and the empty d levels of Os, excitations within that shell can absorb light far below it.", "The change that spin–orbit coupling makes to the gap is from HSE06 made self-consistent with it."], "values": {"band_gap_eV": 4.0, "gap_type": "direct", "valence_top_at": "X", "conduction_bottom_at": "X", "least_direct_gap_eV": 4.0, "band_gap_with_spin_orbit_eV": 3.8, "least_direct_gap_with_spin_orbit_eV": 3.8}, "structure": {"cell": {"a": 7.212}, "sites": [["Ca", "8c", 0.25, 0.25, 0.25], ["Os", "4a", 0, 0, 0], ["H", "24e", 0.2375, 0, 0]], "relaxed_in": "r²SCAN", "starting_structure": "a calculated one from the Materials Project"}, "ground_state": {"method": "r²SCAN", "program": "dft", "energy_above_hull_meV_per_atom": 0, "band_gap_eV": 3.1, "band_gap_with_spin_orbit_eV": 2.94, "magnetic_order": "none"}, "notes_on_the_results": {"notes": ["The valence bands are as high at W, to within 0.01 eV."]}, "run_times": {"this_property": ["HSE06 single point (9 atoms, 4×4×4 k-mesh): 6 s on 16 vCPUs (AMD EPYC).", "HSE06+SOC single point (9 atoms, 4×4×4 k-mesh): 20 s on 16 vCPUs (Intel Xeon Platinum 8175M).", "Together these used 6.9 vCPU-minutes."]}}